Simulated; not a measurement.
{"formula": "InAsTe3", "space_group": "P2_1/m", "property": "phonon spectrum", "method": {"name": "harmonic phonons by finite displacements in r²SCAN+rVV10", "program": "The DFT code for the forces and phonopy 4.13 for the interpolation, with our own scripts for the force constants and sums", "known_error": "In our tests on crystals that r²SCAN makes metals without moments, the entropy at 298 K was typically 2% from the measured one and at worst 13% too low (13 crystals), the highest optical frequency at Γ, without any longitudinal shift, typically 4% and at worst 14% (14), and the zone's boundary wasn't tested."}, "notes": ["The force constants are from frozen waves at 10 distinct wavevectors, on a superlattice that is at least 14 Å across.", "The k-mesh stands for a supercell 42 Å across, and not the 48 or more that we aim at in a metal, to keep within our limits on one calculation's memory and time. The softest waves were calculated again with more k-points.", "The electrons are smeared by 0.15 eV, which weakens any anomaly that comes from the Fermi surface.", "The sums over the modes are given whether or not the crystal survives to each temperature, and leave out anharmonicity, thermal expansion and the electrons' part.", "The k-points can move a metal's low modes far: in our tests a denser mesh raised one by half in one metal, and made a large imaginary one real in another.", "An instability that the Fermi surface causes between the calculated wavevectors could be missed, as could a weak one to a uniform strain.", "The Debye temperature is that of a Debye spectrum with the same mean frequency, and can lie far from the usual one, which rests on the sound waves.", "Wavevectors q are in the reciprocal axes of the conventional cell.", "The values leave out spin–orbit coupling."], "caution": "Some of these results are doubtful; see the notes after them.", "structure": {"cell": {"a": 7.06, "b": 4.163, "c": 10.237, "beta": 90.63}, "sites": [["In", "2e", 0.086, 0.25, 0.3245], ["As", "2e", 0.4047, 0.25, 0.702], ["Te", "2e", 0.0841, 0.25, 0.8425], ["Te", "2e", 0.4321, 0.25, 0.1567], ["Te", "2e", 0.7456, 0.25, 0.4979]], "relaxed_in": "r²SCAN+rVV10", "starting_structure": "a calculated one from the Alexandria database"}, "values": {"has_imaginary_modes": false, "highest_frequency_cm-1": 197, "optical_frequencies_at_gamma_cm-1": [39, 41, 46, 48, 53, 67, 69, 72, 75, 75, 79, 83, 86, 107, 108, 109, 113, 117, 123, 127, 129, 134, 139, 170, 182, 186, 196], "frequencies_at_zone_boundary_cm-1": {"q = (0, 0, 1/2)": [15, 17, 28, 36, 42, 48, 48, 51, 65, 69, 70, 72, 76, 81, 85, 87, 104, 108, 108, 118, 118, 124, 129, 130, 133, 143, 169, 184, 189, 197], "q = (1/2, 0, 1/2)": [32, 35, 43, 45, 47, 49, 56, 57, 62, 65, 66, 66, 76, 77, 93, 95, 103, 107, 108, 108, 115, 120, 127, 131, 138, 145, 169, 171, 174, 183], "q = (1/2, 0, 0)": [32, 36, 41, 44, 50, 52, 56, 58, 64, 65, 65, 66, 74, 74, 92, 94, 102, 106, 107, 111, 115, 120, 127, 131, 139, 149, 169, 171, 173, 183], "q = (1/2, 1/2, 1/2)": [44, 44, 50, 50, 61, 61, 69, 69, 73, 73, 83, 83, 85, 85, 96, 96, 104, 104, 110, 110, 122, 122, 135, 135, 140, 140, 160, 160, 186, 186], "q = (1/2, 1/2, 0)": [46, 46, 46, 46, 58, 58, 71, 71, 78, 78, 81, 81, 82, 82, 94, 94, 105, 105, 110, 110, 122, 122, 135, 135, 140, 140, 160, 160, 184, 184], "q = (0, 1/2, 0)": [46, 46, 56, 56, 64, 64, 72, 72, 73, 73, 80, 80, 86, 86, 98, 98, 106, 106, 112, 112, 120, 120, 137, 137, 138, 138, 156, 156, 166, 166], "q = (0, 1/2, 1/2)": [49, 49, 54, 54, 63, 63, 72, 72, 75, 75, 81, 81, 84, 84, 96, 96, 104, 104, 113, 113, 120, 120, 137, 137, 139, 139, 156, 156, 166, 166]}, "dispersion_cm-1": {"(ζ, 0, 0)": {"ζ = 0": [0, 0, 0, 38, 41, 46, 48, 53, 67, 69, 72, 75, 75, 79, 83, 86, 107, 108, 109, 113, 117, 123, 127, 129, 134, 139, 170, 182, 186, 196], "ζ = 1/4*": [6, 21, 32, 42, 43, 48, 55, 56, 58, 63, 69, 72, 73, 79, 88, 94, 105, 108, 111, 113, 120, 124, 127, 131, 132, 141, 170, 178, 181, 186], "ζ = 1/2": [32, 36, 41, 44, 50, 52, 56, 58, 64, 65, 65, 66, 74, 74, 92, 94, 102, 106, 107, 111, 115, 120, 127, 131, 139, 149, 169, 171, 173, 183]}, "(0, ζ, 0)": {"ζ = 0": [0, 0, 0, 38, 41, 46, 48, 53, 67, 69, 72, 75, 75, 79, 83, 86, 107, 108, 109, 113, 117, 123, 127, 129, 134, 139, 170, 182, 186, 196], "ζ = 1/4*": [30, 39, 43, 53, 57, 59, 60, 66, 67, 71, 75, 75, 80, 85, 91, 92, 103, 110, 114, 117, 122, 122, 129, 130, 143, 158, 159, 161, 174, 174], "ζ = 1/2": [46, 46, 56, 56, 64, 64, 72, 72, 73, 73, 80, 80, 86, 86, 98, 98, 106, 106, 112, 112, 120, 120, 137, 137, 138, 138, 156, 156, 166, 166]}, "(0, 0, ζ)": {"ζ = 0": [0, 0, 0, 38, 41, 46, 48, 53, 67, 69, 72, 75, 75, 79, 83, 86, 107, 108, 109, 113, 117, 123, 127, 129, 134, 139, 170, 182, 186, 196], "ζ = 1/4*": [10, 12, 19, 37, 44, 44, 48, 52, 66, 68, 71, 74, 75, 80, 84, 87, 105, 108, 108, 115, 118, 124, 128, 130, 133, 141, 169, 183, 187, 197], "ζ = 1/2": [15, 17, 28, 36, 42, 48, 48, 51, 65, 69, 70, 72, 76, 81, 85, 87, 104, 108, 108, 118, 118, 124, 129, 130, 133, 143, 169, 184, 189, 197]}}, "density_of_states": {"bin_width_cm-1": 10, "percent_of_modes": [0, 1, 1, 3, 7, 7, 10, 10, 9, 4, 5, 10, 8, 5, 4, 3, 4, 4, 2, 0]}, "mean_frequency_cm-1": 98, "mean_frequency_by_element_cm-1": {"In": 95, "As": 118, "Te": 93}, "debye_temperature_of_the_mean_frequency_K": 188, "widest_gap_cm-1": 0, "zero_point_energy_meV_per_atom": 18.3, "vibrational_free_energy_meV_per_atom": {"50 K": 17, "100 K": 9, "200 K": -22, "298 K": -65, "600 K": -241, "1000 K": -534}, "vibrational_entropy_J_per_K_mol_atoms": {"50 K": 9.1, "100 K": 21.3, "200 K": 36.9, "298 K": 46.6, "600 K": 63.8, "1000 K": 76.5}, "isochoric_heat_capacity_J_per_K_mol_atoms": {"50 K": 13.8, "100 K": 20.8, "200 K": 23.8, "298 K": 24.4, "600 K": 24.8, "1000 K": 24.9}, "isochoric_specific_heat_at_298_K_J_per_g_K": 0.213, "mean_on_site_force_constant_N_per_m": {"In": 73, "As": 72, "Te": 75}, "rms_displacement_along_one_axis_at_298_K_Å": null, "rms_displacement_along_one_axis_at_0_K_Å": null, "rms_displacement_by_axis_at_298_K_Å": null}, "ground_state": {"method": "r²SCAN+rVV10", "program": "dft", "energy_above_hull_meV_per_atom": 25, "magnetic_order": "none"}, "notes_on_the_results": {"notes": ["No mode is imaginary at the wavevectors that were calculated. Between them the interpolation dips to 13i cm⁻¹ in a few modes, which is probably its own error. Calculated directly at q = (1/6, 0, 1/6), where it gave 13i, the lowest mode is 15 cm⁻¹.", "The zone's boundary is listed only where a wave doubles the cell. The softest mode there has 66% of its kinetic energy on Te, 21% on In and 13% on As, and moves the atoms mostly along a.", "The spectrum has no gap wider than 6 cm⁻¹.", "The displacements are unsettled and may be far off, and the sums at 50 to 200 K are less sure than the rest, since they rest on the longest waves, which the interpolation makes too soft.", "It's calculated as a metal, without LO–TO splitting, so if the real crystal has a gap, the top of each band of modes may be too low.", "The dispersion's lines are in the reciprocal axes of the conventional cell, and run from Γ up to the wave that doubles the primitive cell. A point with * is interpolated, which is least sure for the lowest branches, and can make a real mode imaginary. Here the interpolation may well make the lowest modes too soft.", "The remaining notes are on the crystal's structure and ground state.", "The ground state's bands, in r²SCAN+rVV10, touch or overlap only slightly, and that functional can close a real gap.", "Spin–orbit coupling takes the ground state's density of states at the Fermi level from 0.02 to 0.06 per eV per atom."]}, "run_times": {"this_property": ["r²SCAN+rVV10 single point, 135 runs: from 9 s (10 atoms, 288 k-points) to 9.5 min (60 atoms, 48 k-points) on 16 vCPUs, summing to 3.8 h.", "phonopy, phonon spectrum and thermal properties from given force constants (10 atoms): 2 s on 4 vCPUs (AMD EPYC).", "phonopy, phonon density of states from given force constants (10 atoms): 1 s on 4 vCPUs (AMD EPYC).", "phonopy, phonon dispersion from given force constants (10 atoms): 1 s on 4 vCPUs (AMD EPYC).", "Together these used 62 vCPU-hours."]}}